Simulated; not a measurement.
{"formula": "MnPt3Zn2", "space_group": "P4/mmm", "property": "relaxed structure and formation energy", "method": {"name": "r²SCAN", "program": "our DFT code", "known_error": "On magnetic metals in our tests, it missed measured formation enthalpies by 0.08 eV per atom and volumes by 2% on average. Its competing phases and elements may have used any of our builds. Put on one zero, their energies agreed within 0.13 meV per atom in nine of ten, but about one magnetic run in fifty ended in another state."}, "notes": ["A learned potential took the relaxation's first steps, and DFT finished it. No distortion of lower symmetry was looked for, except any that an order of spins or orbitals brings, so the crystal may be unstable against one.", "The values with spin–orbit coupling rest on a further run, with no atom moved and the spins started along c. All the others leave it out. In our tests on six compounds, our DFT code and VASP differed by 0.01 eV per atom on average in the coupling's effect on the formation energy.", "The hull is built from a list of measured and predicted phases of these elements, in the same method. Most of those were relaxed by a learned potential and then loosely by DFT, which in a few left the potential's cell as it was.", "In our tests the cohesive energies of 22 transition metals missed by 0.4 eV per atom on average, and a compound carries its elements' errors in proportion.", "The states at the Fermi level are averaged over about 0.1 eV.", "A label such as Pt1 counts that element's sites, in the structure's order.", "The formation energy is relative to antiferromagnetic δ-Mn (lower in r²SCAN than its usual form), fcc Pt and hcp Zn.", "Our list of phases has no other structure of this formula, so none was compared.", "r²SCAN can give a metal moments that are too large, or that the real one lacks, and can choose the wrong order."], "values": {"formation_energy_eV_per_atom": -0.675, "energy_above_hull_meV_per_atom": 2, "cohesive_energy_eV_per_atom": 4.54, "band_gap_eV": 0.0, "states_at_fermi_level_per_eV_per_atom": 0.23, "unenhanced_sommerfeld_coefficient_mJ_per_K2_per_mol_of_atoms": 0.55, "density_g_per_cm3": 14.88, "volume_Å3_per_atom": 14.34, "magnetic_order": "antiferromagnetic", "kind_of_order_is_decided_in_this_method": true, "net_moment_μB_per_formula_unit": 0.0, "formation_energy_with_spin_orbit_eV_per_atom": -0.644, "band_gap_with_spin_orbit_eV": 0.0, "states_at_fermi_level_with_spin_orbit_per_eV_per_atom": 0.24, "dimensions_of_bonding": 3, "is_polar": false, "nearest_neighbours_Å": {"Pt–Zn": 2.66, "Mn–Pt": 2.71}, "neighbours": {"Mn": "8 Pt at 2.71 Å and 4 Mn at 2.86 Å [cuboctahedron]", "Pt1": "8 Zn at 2.66 Å and 4 Pt at 2.86 Å [cuboctahedron]", "Pt2": "4 Zn at 2.66 Å, 4 Mn at 2.71 Å and 4 Pt at 2.86 Å [cuboctahedron]", "Zn": "8 Pt at 2.66 Å and 4 Zn at 2.86 Å [cuboctahedron]"}, "shortest_distances_of_other_pairs_Å": {"Mn–Zn": 3.54}, "lowest_mixture_of_other_formulas": [{"formula": "MnPt2Zn", "space_group": "I4/mmm", "share_of_atoms": 0.667, "formation_energy_eV_per_atom": -0.699, "structure_is_from": "the Materials Project"}, {"formula": "PtZn", "space_group": "P4/mmm", "share_of_atoms": 0.333, "formation_energy_eV_per_atom": -0.632, "structure_is_from": "the Materials Project"}], "energy_above_that_mixture_meV_per_atom": 2}, "structure": {"cell": {"a": 2.858, "c": 10.532}, "sites": [["Mn", "1a", 0, 0, 0], ["Pt", "1d", 0.5, 0.5, 0.5], ["Pt", "2h", 0.5, 0.5, 0.172], ["Zn", "2g", 0, 0, 0.3363]], "relaxed_in": "r²SCAN", "before_relaxation": {"source": "a calculated one from the Alexandria database", "space_group": "P4/mmm", "cell": {"a": 2.879, "c": 10.673}, "sites": [["Mn", "1a", 0, 0, 0], ["Pt", "1d", 0.5, 0.5, 0.5], ["Pt", "2h", 0.5, 0.5, 0.1683], ["Zn", "2g", 0, 0, 0.335]]}}, "run_times": {"relaxation_and_ground_state": ["The learned potential PET-OMat, first guess at the structure, which DFT may not use (6 atoms): 11 s on 4 vCPUs (AMD EPYC).", "Our DFT code, r²SCAN single point, 6 runs (spin-polarised): from 10 s (6 atoms, 128 k-points) to 26 s (12 atoms, 256 k-points, light settings) on 4 vCPUs (AMD EPYC), summing to 1.8 min.", "Our DFT code, r²SCAN single point, 5 runs (spin-polarised): from 10 s (12 atoms, 486 k-points) to 20 s (24 atoms, 128 k-points, light settings) on 16 vCPUs (AMD EPYC), summing to 71 s.", "Our DFT code, r²SCAN relaxation, 3 runs (spin-polarised): from 11 s (6 atoms, 486 k-points, 6 steps) to 14 s (12 atoms, 256 k-points, 6 steps) on 16 vCPUs (AMD EPYC), summing to 38 s.", "Our DFT code, r²SCAN single point with band energies (12 atoms, 486 k-points, bands at 126 k-points, spin-polarised): 20 s on 16 vCPUs (AMD EPYC).", "Our DFT code, r²SCAN single point with density of states (12 atoms, 147 k-points, 1,176-point k-mesh for the density of states, spin-polarised): 20 s on 16 vCPUs (AMD EPYC).", "Our DFT code, r²SCAN+SOC single point with density of states (12 atoms, 147 k-points, 1,176-point k-mesh for the density of states): 44 s on 16 vCPUs (AMD EPYC).", "Together these used 59 vCPU-minutes."]}}